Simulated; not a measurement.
{"material": "amorphous Al₄₅Ti₃₀Hf₂₅ oxide", "family": "amorphous high-κ oxides", "design": {"base": "Al", "second": "Hf", "second_percent": 25, "third": "Ti", "third_percent": 30, "fourth": null, "fourth_percent": 0, "nitrogen": 0}, "nominal_atomic_percent": {"Al": 16.22, "Hf": 9.01, "O": 63.96, "Ti": 10.81}, "method": "The learned potential PET-MAD-S 1.6 cooled 6 melts of about 99 atoms (starting temperature 3900 to 4400 K) at 85 to 98 K/ps, with its pressure corrected to DFT's, to 45% of their starting temperature, and then to 300 K in a few ps. r²SCAN+rVV10 then relaxed each glass's atoms and volume at 0 K. Springs kept the hot anions from pairing. So fast a quench leaves more disorder than a real glass has, and the composition may really crystallise or unmix. VASP then calculated the cells in r²SCAN+rVV10 at one k-point, without spin. A cell counts as relaxed if no force is over 0.15 eV/Å. A learned potential proposes how the ions follow a strain or a field, and directions in which it slides are pinned. That can leave one cell's modulus a fifth too high. The moduli are Voigt's averages, an upper bound. Neighbours are counted within 1.32 times the cation's usual distance to its three nearest anions, and their means are over the cations. The mean bond length averages each kind of bond's median. The formation energy is from the elements' crystals and molecules, whose runs had their own cutoff and k-meshes, with no correction. The electrons' responses are plain r²SCAN's. The spectrum is of independent electrons on a finer mesh, with the empty bands raised by HSE06's shift. Tauc's line is fitted where α is 30,000 to 200,000 per cm, and no gap is given where it ends well below the cells' lowest transitions. The index is at 633 nm, from ε∞ in a finite field, with that spectrum's dispersion.", "check_against_measurements": {"summary": "Against measurements on dense films and bulk glasses of oxides and oxynitrides, this method's mean error, and its root-mean-square error in a change, were: density 1% low and 5% (45 cases); Young's modulus 18% low and 21% (29 cases); index 1% high and 3% (34 cases); dielectric constant κ 3% low and 37% (76 cases); Tauc gap 13% low and 23% (31 cases, and 1 with no value). Over amorphous materials of all sorts, they were 1% high and 2% for 50 bond lengths, and 1% high and 13% for 53 coordination numbers. No formation energy or thermal conductivity was compared.", "properties": {"density": {"bar": "met", "least_change_taken_as_resolved": "12%"}, "Young's modulus": {"bar": "missed, with an error in a change of 21% (23% among films), against a bar of 11% and 64% for predicting no change", "least_change_taken_as_resolved": "26%"}, "refractive index": {"bar": "missed, with an error in a change of 4.1% among films, against a bar of 3.5% and 19% for predicting no change", "least_change_taken_as_resolved": "7%"}, "dielectric constant κ": {"bar": "missed, with an error in a change of 37% (45% among films), against a bar of 15% and 90% for predicting no change", "least_change_taken_as_resolved": "57%"}, "Tauc gap": {"bar": "missed, with an error in a change of 23%, against a bar of 9% and 39% for predicting no change", "least_change_taken_as_resolved": "26%"}, "mean bond length": {"bar": "missed, with an error in a change of 2.7% among films, against a bar of 2% and 22% for predicting no change", "least_change_taken_as_resolved": "4%"}, "mean coordination number": {"bar": "missed, with an error in a change of 13% (15% among films), against a bar of 10% and 69% for predicting no change", "least_change_taken_as_resolved": "17%"}}}, "density_g_per_cm3": {"mean": 5.241, "standard_error": 0.026, "cells": 6}, "youngs_modulus_gpa": {"mean": 145.008, "standard_error": 4.112, "cells": 6}, "refractive_index": {"mean": 2.017, "standard_error": 0.007, "cells": 4}, "static_dielectric_constant": {"mean": 15.333, "standard_error": 0.189, "cells": 4}, "tauc_gap_ev": {"mean": 4.384, "standard_error": 0.033, "cells": 4}, "mean_coordination": {"mean": 5.36, "standard_error": 0.035, "cells": 6}, "mean_bond_length_angstrom": {"mean": 1.942, "standard_error": 0.002, "cells": 6}, "formation_energy_ev_per_atom": {"mean": -3.372, "standard_error": 0.003, "cells": 6}, "reuss_lower_bound_on_youngs_modulus_gpa": 137.075, "neighbours": {"Al": {"O": {"number": 4.646, "median_distance_angstrom": 1.812}}, "Hf": {"O": {"number": 6.463, "median_distance_angstrom": 2.113}}, "O": {"Al": {"number": 1.174, "median_distance_angstrom": 1.812}, "Hf": {"number": 0.918, "median_distance_angstrom": 2.113}, "Ti": {"number": 0.926, "median_distance_angstrom": 1.937}}, "Ti": {"O": {"number": 5.5, "median_distance_angstrom": 1.937}}}, "spectrum": {"note": "Near and below the gap it includes the defect states that so fast a quench leaves.", "photon_energy_ev": [3.4, 3.9, 4.4, 4.9, 5.4, 5.9, 6.4, 6.9, 7.4], "epsilon_2": [0.0, 0.001, 0.028, 0.448, 1.526, 2.533, 2.837, 3.012, 3.208]}, "notes_on_the_results": {"remarks": ["HSE06's highest filled and lowest empty levels at Γ, which may be a defect's, lie 4.34, 3.87, 4.25, 4.44 eV apart in the cells. It puts the six levels on each side of the gap 1.26 eV further apart, on average, than r²SCAN does.", "Tauc's line is fitted to the cells' mean r²SCAN spectrum of independent electrons, raised by that much, where α is 30,000 to 200,000 cm⁻¹. α first reaches 10,000 cm⁻¹ at 4.55 eV and 100,000 cm⁻¹ at 5.20 eV.", "The cells' own indices are 2.007, 2.016, 2.007, 2.036, and those cells' mean density is 5.253 g/cm³."]}, "run_times": ["melt and quench on the learned potential PET-MAD-S 1.6 (with VASP's single points, to correct its pressure), 6 runs (97 to 100 atoms): 4,498 to 7,248 s each on 4 vCPUs (AMD EPYC, Intel Xeon).", "r²SCAN+rVV10 relaxation in VASP, 6 runs (97 to 100 atoms): 236 to 1,334 s each on 16 vCPUs (AMD EPYC, Intel Xeon).", "r²SCAN response to a field in VASP, 4 runs (97 to 100 atoms): 806 to 1,548 s each on 16 vCPUs (AMD EPYC, Intel Xeon).", "r²SCAN+rVV10 force constants in VASP, 4 runs (97 to 100 atoms): 746 to 793 s each on 16 vCPUs (AMD EPYC).", "r²SCAN+rVV10 elastic constants in VASP, 6 runs (97 to 100 atoms): 795 to 1,528 s each on 16 vCPUs (AMD EPYC, Intel Xeon).", "HSE06 levels in VASP, 4 runs (97 to 100 atoms): 131 to 229 s each on 16 vCPUs (AMD EPYC, Intel Xeon).", "r²SCAN optical spectrum in VASP, 4 runs (97 to 100 atoms): 413 to 1,721 s each on 16 vCPUs (AMD EPYC, Intel Xeon)."]}